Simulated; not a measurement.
{"formula": "HgCd2Se2S", "space_group": "Cmc2_1", "property": "point defect", "of": {"defect": "N on Se's site"}, "method": {"name": "r²SCAN+rVV10 supercell at one k-point, searched from several starting structures in PBEsol, corrected for its size, and set against HSE06's band edges", "program": "VASP 6.6.1, with our DFT code for the band edges and the permittivity, and pydefect 0.10.1 for the correction", "known_error": "Twenty-four acceptors' levels were 0.26 eV from measured ones on average, and mostly too deep; formation energies were 0.5 eV off for Schottky and Frenkel pairs, nearly all in halides, and a like calculation of neutral oxygen vacancies was 0.8 eV off."}, "notes": ["Charges from +1 to −1 were calculated, in a supercell of 48 atoms whose images lie 10.2 Å apart. There, at one mean-value k-point, away from Γ, VASP relaxed eight defect structures with PBEsol, and then, with r²SCAN+rVV10, the best at each charge that the defect held. A relaxation stops, often at its first step in the second functional, once it is predicted to gain under 4 meV more in the first or 8 meV in the second, and that gain is counted. One that runs out of steps may have up to 50 meV left. The size correction (after Kumagai and Oba) uses a static permittivity of 11.9 to 12.7 by axis.", "Only the nearest neighbours are listed, so longer bonds may be left out.", "The remaining notes are on the crystal's structure and ground state.", "Without spin–orbit coupling, a narrow gap in r²SCAN+rVV10 of a compound of Sb, Te, Hg or Tl can be too wide as well as too narrow."], "caution": "Some of these results are doubtful; see the notes after them.", "structure": {"cell": {"a": 12.792, "b": 7.381, "c": 6.971}, "sites": [["Hg", "4a", 0, 0.1589, 0], ["Cd", "8b", 0.162, 0.328, 0.4823], ["Se", "8b", 0.166, 0.3331, 0.8616], ["S", "4a", 0, 0.1644, 0.3664]], "relaxed_in": "r²SCAN+rVV10", "starting_structure": "a calculated one from the Alexandria database"}, "values": {"stable_charges": null, "transition_levels": null, "formation_energy_with_fermi_level_at_valence_band_top_eV": null, "formation_energy_with_fermi_level_in_mid_gap_eV": null}, "ground_state": {"method": "r²SCAN+rVV10", "program": "our DFT code", "energy_above_hull_meV_per_atom": 29, "magnetic_order": "none"}, "notes_on_the_results": {"notes": ["The band edges are HSE06's, by our DFT code, 1.2 eV apart. Aligned by the mean electrostatic potential, HSE06's valence-band top lies 0.29 eV below r²SCAN+rVV10's, and its conduction-band bottom 0.26 eV above r²SCAN+rVV10's, whose gap is 0.65 eV with the supercell's settings. These values leave out spin–orbit coupling, which narrows the ground state's gap by 0.07 eV. Unless it is said below, a deep level stays put while those edges move, so its depth changes by that edge's shift.", "The defect's levels aren't settled, since at a charge of +1 the whole cell rearranged. Started from the same rearrangement, the perfect supercell gains nothing that matters in PBEsol, so the rearrangement is the defect's own, and reaches too far for this cell.", "The study goes on without counting those runs of the defect, so none of the numbers below is settled. That leaves no calculated state at a charge of +1, though one there may be stable. It may lie far lower, so any formation energy below may be far too high, and any charge beyond those that were calculated is a guess. As the Fermi level rises through the gap, the defect's charge goes from 0 to −1. (0/−1) is shallow: no deeper state of its hole was found, and a hydrogen-like model with a calculated band mass of 0.45 free-electron masses binds it by roughly 0.04 eV.", "At a charge of −1, it has 1 Hg at 2.17 Å and 3 Cd at 2.19 Å, where Se had 3 Cd at 2.64 Å and 1 Hg at 2.66 Å.", "Formation energy, not settled: 3.99 eV with the Fermi level in mid-gap (4.55 eV at the valence-band top and 3.40 eV at the conduction-band bottom), under the conditions of growth that favour the defect most, with chemical potentials, counted from the elements at 0 K, of −1.03 eV for N and −0.51 eV for Se, in equilibrium with elemental Hg, N₂ gas at 1000 K and 1 bar and solid HgSe from the Materials Project. These energies put the crystal 29 meV per atom above its competing phases of other formulas, which is within the functional's error, so it is taken as level with them, which narrows the chemical potentials' range or fixes them.", "At a charge of +1 at least one starting structure didn't settle, or rearranged the whole cell, and is left out.", "These further numbers aren't settled. A state at a charge of +1 isn't counted, since the whole cell rearranged. If it is counted, then by r²SCAN+rVV10's own states, at +1 and −1, the uncounted state at a charge of +1 misses being stable by 0.56 eV."]}, "run_times": {"this_property": ["Our DFT code, r²SCAN single point, 2 runs (12 atoms): 11 s (36 k-points) and 65 s (120 k-points) on 4 vCPUs.", "Our DFT code, r²SCAN single point with band energies (12 atoms, 72 k-points, bands at 84 k-points): 24 s on 16 vCPUs (AMD EPYC).", "Our DFT code, r²SCAN single point with band energies, 2 runs (12 atoms, bands at 4 k-points): 29 s (64 k-points) and 42 s (72 k-points) on 4 vCPUs.", "Our DFT code, HSE06 single point (12 atoms, 60 k-points): 2.4 min on 16 vCPUs (AMD EPYC).", "Our DFT code, r²SCAN DFPT Γ-point phonons, permittivity and Born charges with their ground state (12 atoms, 120 k-points, further k-points of its own for the field's response): 3.2 min on 16 vCPUs (AMD EPYC).", "pydefect, finite-size charge corrections, 9 runs: 2 s each on 4 vCPUs, summing to 18 s.", "Its runs, timed or not, include those on the perfect crystal, and any on an element, but not those behind its hull of competing phases."]}}